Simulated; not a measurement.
{"formula": "K2HgCdF6", "space_group": "P2_1/c", "property": "electric field gradients and quadrupole couplings", "method": {"name": "r²SCAN", "program": "dft", "known_error": "These runs use's own PAW data, which differ from the ground state's."}, "notes": ["The gradients are for atoms at rest. Vzz is the tensor's principal value of largest size. A coupling is the size of eQVzz/h, for the isotope's tabulated quadrupole moment Q (Stone, IAEA, INDC(NDS)-0833, 2021). A site's number counts its element's sites in the structure's order.", "Spin–orbit coupling is left out, which can move the gradients at and beside Hg. In our tests it moved some heavy elements' by next to nothing, and Bi's in Bi₂Se₃ by over half.", "We haven't compared a gradient at Hg with measurement, so the known error doesn't cover it.", "The remaining notes are on the crystal's structure and ground state.", "The gap of a halide in r²SCAN is typically 25 to 35% too narrow, by our tests."], "caution": "Some of these results are doubtful; see the notes after them.", "structure": {"cell": {"a": 6.11, "b": 6.286, "c": 10.62, "beta": 125.1}, "sites": [["K", "4e", 0.2641, 0.0505, 0.7499], ["Hg", "2a", 0, 0, 0], ["Cd", "2d", 0.5, 0, 0.5], ["F", "4e", 0.1626, 0.0334, 0.2543], ["F", "4e", 0.256, 0.7023, 0.0471], ["F", "4e", 0.3507, 0.2121, 0.05]], "relaxed_in": "r²SCAN", "starting_structure": "a calculated one from the Alexandria database"}, "values": {"sites": {"K": {"Vzz_1e21_V_per_m2": -1.14, "asymmetry": 0.09, "isotope": "39K", "quadrupole_coupling_size_MHz": 1.66, "highest_NQR_line_MHz": 0.83}, "Hg": {"Vzz_1e21_V_per_m2": -2.62, "asymmetry": 0.6, "Vzz_axis": "at 29° to its shortest bond (to F)", "isotope": "201Hg", "quadrupole_coupling_size_MHz": 24.5, "highest_NQR_line_MHz": 13.0}, "Cd": {"Vzz_1e21_V_per_m2": -0.74, "asymmetry": 0.93}, "F1": {"Vzz_1e21_V_per_m2": 9.17, "asymmetry": 0.14}, "F2": {"Vzz_1e21_V_per_m2": 9.02, "asymmetry": 0.04}, "F3": {"Vzz_1e21_V_per_m2": 8.87, "asymmetry": 0.05}}}, "ground_state": {"method": "r²SCAN", "program": "dft", "energy_above_hull_meV_per_atom": 4, "magnetic_order": "none"}, "notes_on_the_results": {"notes": ["Where the asymmetry is near 1, Vzz's sign and axis say little."]}, "run_times": {"this_property": ["r²SCAN single point with electric field gradients (20 atoms, 120 k-points): 44 s on 4 vCPUs (Intel Xeon)."]}}